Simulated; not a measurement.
{"formula": "ScAl3", "space_group": "Pm-3m", "property": "dilute substitutional solute", "of": {"solute": "Ga"}, "method": {"name": "r²SCAN supercell, relaxed in a fixed cell and corrected for its strain", "program": "dft", "known_error": "In pure non-magnetic metals, plain r²SCAN missed 22 measured heats of solution by 0.13 eV on average and up to 0.5, 32 changes of volume by 0.6 Å³ and up to 3.8, with transition metals' the worst, and 18 bindings with a vacancy by 0.07 eV and up to 0.2, and all three heats at saturation were 0.3 to 0.7 eV too high; no compound was checked."}, "notes": ["One atom of Ga took the place of one of Al or Sc in a supercell of 48 atoms that repeats every 10.0 Å, and the atoms were relaxed in the fixed cell. Each of two unlike sites was calculated.", "No site between the atoms was calculated. Each relaxation kept its starting symmetry, so a lower form with less would have been missed. Zero-point motion and the entropy of vibrations are left out."], "caution": "The crystal's structure or ground state is in some doubt; see the notes after the results.", "values": {"replaces": "Al", "heat_of_solution_from_its_element_eV": -0.4, "chemical_potential_of_the_replaced_atom_for_that_heat_from_its_element_eV": -0.33, "heat_of_solution_at_saturation_eV": -0.01, "change_of_volume_Å3_per_solute_atom": -0.8, "strongest_binding_with_a_neighbouring_vacancy_that_is_not_rare_at_that_chemical_potential_eV": 0.11, "that_vacancy_is_of": "Al"}, "structure": {"cell": {"a": 4.086}, "sites": [["Sc", "1a", 0, 0, 0], ["Al", "3c", 0, 0.5, 0.5]], "relaxed_in": "r²SCAN", "starting_structure": "a calculated one from the Materials Project"}, "ground_state": {"method": "r²SCAN", "program": "dft", "energy_above_hull_meV_per_atom": 0, "magnetic_order": "none"}, "notes_on_the_results": {"notes": ["Its heat of solution on Al is −0.40 eV, counted from α-Ga (space group Cmce), so dissolving it gives off heat. That is for the growth of the host that favours the solute most, with a chemical potential, counted from the element at 0 K, of −0.33 eV for Al, in equilibrium with solid ScAl₂ from the Materials Project. It would be 0.98 eV on Sc, in the growth that favours each. So those differences aren't site preferences. In a growth in which the host is poorest in Al, the Ga prefers the site of Al to that of Sc by 2.38 eV. In a growth in which the host is poorest in Sc, the Ga prefers the site of Al to that of Sc by 1.04 eV. At saturation the heat on Al is −0.01 eV, with chemical potentials, counted from the elements at 0 K, of −0.05 eV for Ga and 0.00 eV for Al, in equilibrium with solid Sc₂Ga₃Al₃ from Alexandria. That heat depends on how stable solid Sc₂Ga₃Al₃ really is, for which only a predicted structure was used. With little or no cost even then, it may dissolve far beyond the dilute limit, or form a compound that isn't listed.", "Relaxing moves the nearest atoms: 4 Sc by 0.02 Å inwards on average; 8 Al by 0.01 Å outwards on average. By the cell's stress and the host's bulk modulus, each atom of Ga would shrink the crystal by 0.8 Å³, or 5% of a mean atom's volume. No moment was put on the solute.", "Its binding energy with a vacancy of Al at 2.89 Å is 0.11 eV, so they attract. There the Ga, which is on Al, moves 0.05 Å towards the empty site. With other neighbours it is 0.01 eV for Sc at 2.89 Å. Each is counted from the solute and the vacancy in cells of their own, with every cell corrected for its strain. A lone vacancy takes 1.19 eV on Al and 1.53 eV on Sc, in the growth for which the heat of solution is given. A kind that takes over 0.3 eV more than the cheapest is rare, and its binding doesn't count.", "The remaining notes are on the crystal's structure and ground state.", "Learned potentials relaxed some other structures of this formula and put them higher, and DFT didn't calculate them, so one may still be lower."]}, "run_times": {"this_property": ["Choice of a supercell: 2 s on 16 vCPUs (Intel Xeon).", "r²SCAN single point, 3 runs (4 atoms, 2,304 k-points): 13 to 18 s each on 4 vCPUs (AMD EPYC), summing to 48 s.", "r²SCAN single point, 12 runs: from 22 s (48 atoms, 3×3×3 k-mesh, spin-polarised) to 2.1 min (47 atoms, 192 k-points) on 16 vCPUs (AMD EPYC), summing to 12 min.", "r²SCAN relaxation in a fixed cell, 12 runs (3×3×3 k-mesh): from 14 s (48 atoms, 3 steps) to 65 s (48 atoms, 4 steps) on 16 vCPUs (AMD EPYC), summing to 5.2 min.", "Together these used 4.7 vCPU-hours.", "Its runs, timed or not, include those on the perfect crystal, but not any shared ones behind its elements' energies and its competing phases."]}}